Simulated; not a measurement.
{"formula": "HfNi5", "space_group": "F-43m", "property": "magnetic moments under pressure", "method": {"name": "r²SCAN, from cells of slightly less and more volume with the shape and atoms relaxed, at 0 K", "program": "dft", "known_error": "In our tests of r²SCAN on three strongly magnetic metals, the net moment's fall with pressure was within 12% of the measured one in two of them, but three times too small in YFe₂, and in 29 crystals whose d ln m/d ln V was 1 or more, another meta-GGA found no magnetic order in half, and typically differed by a factor of two in the rest."}, "notes": ["Those differ slightly, which adds to the error of any difference between the runs, and can by itself fail a check.", "The values leave out spin–orbit coupling.", "The remaining notes are on the crystal's structure and ground state.", "r²SCAN can give a metal moments that are too large, or that the real one lacks, and can choose the wrong order."], "caution": "The crystal's structure or ground state is in some doubt; see the notes after the results.", "structure": {"cell": {"a": 6.618}, "sites": [["Hf", "4a", 0, 0, 0], ["Ni", "4c", 0.25, 0.25, 0.25], ["Ni", "16e", 0.6237, 0.6237, 0.6237]], "relaxed_in": "r²SCAN", "starting_structure": "a calculated one from the Materials Project"}, "values": {"log_moment_slope_with_log_volume": 2.23, "hydrostatic_bulk_modulus_GPa": 204}, "ground_state": {"method": "r²SCAN", "program": "dft", "energy_above_hull_meV_per_atom": 19, "magnetic_order": "ferromagnetic"}, "notes_on_the_results": {"notes": ["With 2% less and more volume (steps of 0.02 in ln V), and the shape and atoms relaxed, in the same magnetic order, the pressure changes by +4.27 and −3.90 GPa, which is a bulk modulus of 204 GPa.", "The integral of the spin density's size, which is 0.38 μB per atom, changes by −4.71% when squeezed and by +4.22% when stretched, so d ln m/d ln V is 2.23. The net moment changes by −0.052 and +0.043 μB per formula unit.", "The remaining notes are on the crystal's structure and ground state.", "Learned potentials relaxed some other structures of this formula and put them higher, and DFT didn't calculate them, so one may still be lower."]}, "run_times": {"this_property": ["r²SCAN relaxation in a fixed cell (6 atoms, 11×11×11 k-mesh, spin-polarised, 3 steps): 14 s on 16 vCPUs (AMD EPYC).", "r²SCAN relaxation in a fixed cell, 2 runs (6 atoms, 11×11×11 k-mesh, spin-polarised): 27 s (2 steps) and 48 s (3 steps) on 16 vCPUs (AMD EPYC).", "Together these used 24 vCPU-minutes."]}}